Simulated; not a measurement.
{"formula": "Sr2Ni2Cu15", "space_group": "R-3m", "property": "Bader charges", "method": {"name": "r²SCAN, with Bader's analysis of the density", "program": "our DFT code", "known_error": "In our tests on over 100 crystals, our DFT code's and VASP's mean charges of an element differed by 0.01 e in the median, and by about 0.3 e at most, in perchlorates, where our DFT code's match a calculation with all the electrons."}, "notes": ["Sites are numbered by element in the order of the structure's list, and are given only where an element's atoms differ by 0.05 e or more.", "A Bader charge is not an oxidation state: in a salt it's usually smaller, and in an alloy it also counts how the atoms share the space.", "Our own script averages the atoms' charges, and gives any maximum of the density on a bond between two like atoms of a non-metal or metalloid to those atoms.", "Electrons between the atoms, as in an electride, count as an atom's unless the density has a maximum there."], "structure": {"cell": {"a": 8.588, "c": 12.392}, "sites": [["Sr", "6c", 0, 0, 0.3411], ["Ni", "6c", 0, 0, 0.0944], ["Cu", "9d", 0.5, 0, 0.5], ["Cu", "18f", 0.284, 0, 0], ["Cu", "18h", 0.162, 0.838, 0.177]], "relaxed_in": "r²SCAN", "starting_structure": "a calculated one from the Alexandria database"}, "values": {"mean_charges_e": {"Sr": 1.34, "Ni": -0.09, "Cu": -0.17}, "charges_of_unlike_sites_e": {"Cu1": -0.14, "Cu2": -0.13, "Cu3": -0.21}, "mean_basin_volumes_Å3": {"Sr": 16.9, "Ni": 12.8, "Cu": 13.6}}, "ground_state": {"method": "r²SCAN", "program": "our DFT code", "energy_above_hull_meV_per_atom": 46, "magnetic_order": "none"}, "run_times": {"this_property": ["Our DFT code, r²SCAN single point with Bader charges (19 atoms, 400 k-points): 49 s on 16 vCPUs (Intel Xeon)."]}}